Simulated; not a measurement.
{"formula": "Li3Pd2Ga3", "space_group": "R3m", "property": "plasma frequency and Fermi velocity", "method": {"name": "r²SCAN", "program": "The DFT code and BoltzTraP2 26.3.1", "known_error": "In our tests on 28 metals, its plasma frequencies missed the measured ones by 13% in the median and were mostly too high, most of all in the magnets Fe and FeSn, at 1.7 and 2.6 times the measured."}, "notes": ["BoltzTraP2 interpolated the bands from 512 irreducible k-points. The sums over the Fermi surface are at 300 K, without spin–orbit coupling. The plasma frequency is Drude's, unscreened. All electrons are taken to have one mean free path λ, which isn't calculated. Correlations that make electrons heavier are left out."], "values": {"plasma_frequency_eV": 6.84, "rms_fermi_velocity_1e5_m_per_s": 9.02, "resistivity_times_mean_free_path_1e-16_ohm_m2": 10.2, "lowest_plasma_frequency_eV": 6.22, "highest_plasma_frequency_eV": 7.13, "resistivity_times_mean_free_path_along_best_axis_1e-16_ohm_m2": 9.24, "resistivity_times_mean_free_path_along_worst_axis_1e-16_ohm_m2": 12.6}, "structure": {"cell": {"a": 4.3, "c": 21.022}, "sites": [["Li", "3a", 0, 0, 0], ["Li", "3a", 0, 0, 0.1268], ["Li", "3a", 0, 0, 0.5002], ["Pd", "3a", 0, 0, 0.2536], ["Pd", "3a", 0, 0, 0.7467], ["Ga", "3a", 0, 0, 0.3787], ["Ga", "3a", 0, 0, 0.6235], ["Ga", "3a", 0, 0, 0.8719]], "relaxed_in": "r²SCAN", "starting_structure": "a calculated one from the Alexandria database"}, "ground_state": {"method": "r²SCAN", "program": "dft", "energy_above_hull_meV_per_atom": 7, "magnetic_order": "none"}, "notes_on_the_results": {"notes": ["The plasma frequency is 7.13 eV in the ab plane and 6.22 along c, with a root mean square of 6.84. On their own k-mesh, these sums have 0.31 states per eV and atom at the Fermi level.", "The resistivity times λ is 9.24 × 10⁻¹⁶ Ω m² in the ab plane and 12.6 along c, with a harmonic mean of 10.2."]}, "run_times": {"this_property": ["r²SCAN single point with band energies (8 atoms, 500 k-points, bands at 98 k-points): 22 s on 4 vCPUs (Intel Xeon).", "r²SCAN single point with band energies, 4 runs (8 atoms, 500 k-points): from 9 s (bands at 213 k-points) to 22 s (bands at 512 k-points) on 16 vCPUs (Intel Xeon), summing to 59 s.", "BoltzTraP2, band interpolation and Boltzmann transport, 3 runs (8 atoms, 5 bands): from 13 s (512 irreducible k-points) to 17 s (213 irreducible k-points) on 4 vCPUs (AMD EPYC), summing to 44 s.", "Together these used 20 vCPU-minutes."]}}